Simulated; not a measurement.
{"formula": "Bi5Al3Cl12", "space_group": "R-3c", "property": "lattice thermal conductivity", "of": {"temperature_K": 600}, "method": {"name": "the phonons' Boltzmann equation with three-phonon, four-phonon and isotope scattering, and wave-like tunnelling between branches, on forces from r²SCAN+rVV10", "program": "The DFT code, phono3py 4.13 and FourPhonon 1.3, with our own scripts for the force constants", "known_error": "In our tests near 300 K, some in PBEsol, crystals that were too anharmonic for this method or had imaginary modes came out at 0.3 to 4 times the measured value."}, "notes": ["An element's sites are numbered in the order in which the structure lists them.", "Wavevectors q are in the reciprocal axes of the conventional cell.", "The vibrations are calculated without spin–orbit coupling, which can shift them with such heavy atoms.", "The remaining notes are on the crystal's structure and ground state.", "Without spin–orbit coupling, the gap in r²SCAN+rVV10 of a compound of Pb, Bi or Po can be far wider than the real one, as it is in PbTe and Bi₂Te₃.", "With spin–orbit coupling a gap in r²SCAN+rVV10 is usually too narrow, so it needn't be nearer the real one than the gap without."], "caution": "Some of these results are doubtful; see the notes after them.", "values": {"conductivity_W_per_m_K": null}, "structure": {"cell": {"a": 11.74, "c": 29.871}, "sites": [["Bi", "12c", 0, 0, 0.1711], ["Bi", "18e", 0.1606, 0, 0.25], ["Al", "18e", 0.5258, 0, 0.25], ["Cl", "36f", 0.0037, 0.4235, 0.1912], ["Cl", "36f", 0.0527, 0.216, 0.4103]], "relaxed_in": "r²SCAN+rVV10", "starting_structure": "a measured one from the Crystallography Open Database"}, "ground_state": {"method": "r²SCAN+rVV10", "program": "dft", "energy_above_hull_meV_per_atom": 16, "magnetic_order": "none"}, "notes_on_the_results": {"notes": ["The conductivity isn't settled, since at 600 K the calculated widths of its phonons are on average 28.1% of their frequencies, counting none as over 100%, and we trust this perturbation theory only up to 8%. Without four-phonon scattering, whose calculated rates are unsure once they are so high, the mean width would be 12.1%. The fitted force constants give no imaginary phonon.", "The solution itself came to 0.25 W/(m K), as a mean over directions. That and the figures below may be far off, and count as no values. In our tests, crystals that were too anharmonic mostly came out at 0.4 to 0.9 times their measured conductivities, but CuI at 4 times. The force constants were fitted to the forces in 36 randomly displaced supercells, with Born charges found by perturbation theory with r²SCAN.", "By direction, the solution came to 0.24 W/(m K) in the plane of a and b, and 0.28 along c.", "The heat capacity is 1.36 MJ/(m³ K). In displacements as large as classical thermal motion's, the cubic forces are 28% of the harmonic ones. The strongest bonds set that figure, which says little of a loosely held atom. Over all the modes, most of which carry little heat, the phonons' widths are on average 28.1% of their frequencies, and would be 12.1% without four-phonon scattering. Four-phonon collisions make 41% of the scattering of those that carry the heat.", "Half of the heat is carried by phonons below 21 cm⁻¹, and nine tenths below 115, in a spectrum that reaches 517 and whose widest gap runs from 192 to 345. Half is carried by free paths of over 0.87 nm, in modes that hold 0.53% of the heat capacity. Half is carried by phonons that are faster than 0.85 km/s, and half by those that live longer than 1.1 ps. These medians follow whichever modes still carry the heat, so more scattering can raise them.", "By frequency, in steps of 20 cm⁻¹ from zero, the shares of the heat are 49, 22, 7, 7, 5, 1, 1, 3 and 1%, with 5% above 180. By branch, counted from the lowest at each wavevector, the first 6 carry 10, 18, 7, 1, 5 and 3%, and the other 114 together 55%.", "These are the 8 modes with the largest shares of the heat on this mesh of 225 wavevectors, each with its number of equivalent wavevectors, its frequency, speed and lifetime, and their joint share: branch 1 at q = (0, 1/5, 1/3), ×6, 9 cm⁻¹, 1.4 km/s, 4.7 ps, 6.5%; branch 3 at q = (0, 0, 1/3), ×2, 10 cm⁻¹, 2.5 km/s, 6.5 ps, 6.5%; branch 2 at q = (1/5, 0, 0), ×6, 9 cm⁻¹, 1.3 km/s, 4.2 ps, 6.4%; branch 2 at q = (0, 1/5, 1/3), ×6, 10 cm⁻¹, 1.2 km/s, 4.1 ps, 4.5%; branch 7 at q = (0, 1/5, 1/3), ×6, 21 cm⁻¹, 1.9 km/s, 1.4 ps, 3.7%; branch 2 at q = (1/5, 0, 1/3), ×6, 9 cm⁻¹, 1.4 km/s, 2.7 ps, 3.7%; branch 7 at q = (1/5, 0, 1/3), ×6, 20 cm⁻¹, 1.7 km/s, 1.5 ps, 3.1%; branch 7 at q = (1/5, 0, 0), ×6, 18 cm⁻¹, 1.5 km/s, 1.4 ps, 3.0%. The modes nearest Γ also stand for the longer waves that the mesh misses, so their shares, and those of the lowest frequencies, depend on the mesh. The four-phonon rates are sampled at random, so the lifetime and share of a mode that is scattered mostly that way can be far off.", "It would be 8% higher without four-phonon scattering, the same with one isotope of each element, and the same by relaxation times, which treat every collision as resisting the flow. Tunnelling between modes gives 92% of it, or 0.23 W/(m K), which is left out of the shares of the heat above. In grains of 100 nm, whose walls scatter every phonon, it is 0.25 W/(m K), or 100% as much. That includes 0.23 W/(m K) of tunnelling, which was calculated again with the walls' scattering added to the modes' widths. Of the heat in those grains, tunnelling aside, half is carried below 21 cm⁻¹ and nine tenths below 117, and the lowest three branches carry 34%. With tunnelling, the conductivity within such a grain is 0.24 W/(m K) along a, 0.24 along b and 0.28 along c. Tunnelling isn't calculated again for the mean values without four-phonon scattering and with one isotope of each element, but is held at 0.23 W/(m K).", "By the fitted force constants, the lowest optical mode at Γ is 15 cm⁻¹, with 93% of its kinetic energy on Bi (65% on Bi1 and 29% on Bi2); and the lowest mode of the waves that double the cell, at q = (0, 1/2, 1), is 13 cm⁻¹, with 94% of its kinetic energy on Bi (65% on Bi1 and 29% on Bi2). Under 40 cm⁻¹ the fit can be off by tens of cm⁻¹, and can hide a weak instability. A mode can be low because its atoms are heavy, so these shares needn't show which atom is held most loosely.", "At 600 K its phonons are strongly damped. Heat then also shifts their frequencies, which is left out, and can change the value by a third or more.", "A separate calculation of its harmonic spectrum, by frozen waves, found no imaginary mode at its own wavevectors.", "The remaining notes are on the crystal's structure and ground state.", "The ground state's band edges weren't searched for again with spin–orbit coupling, so its gap with that may be too wide."]}, "run_times": {"this_property": ["Drawing of randomly displaced supercells: 2 s on 4 vCPUs (Intel Xeon).", "r²SCAN+rVV10 single point, 40 runs: from 12 s (120 atoms, 1 k-point) to 66 s (200 atoms, 1 k-point) on 16 vCPUs, summing to 19 min.", "r²SCAN DFPT permittivity and Born charges with their ground state (40 atoms, 16 k-points, further k-points of its own for the field's response): 31 s on 16 vCPUs (Intel Xeon).", "phono3py and FourPhonon, phonon Boltzmann transport with three-phonon scattering and randomly sampled four-phonon processes, after a fit of force constants to given forces (40 atoms, 225 three-phonon q-points): 9.7 min on 16 vCPUs (AMD EPYC).", "Together these used 7.8 vCPU-hours."]}}